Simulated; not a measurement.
{"material": "amorphous Ti₇₃Pb₂₇ oxide", "nominal_atomic_percent": {"O": 63.37, "Pb": 9.89, "Ti": 26.74}, "how_its_cells_were_made": "The learned potential PET-MAD-S 1.6 cooled 6 melts of about 101 atoms (starting temperature 3100 to 3800 K) at 69 to 83 K/ps, with its pressure corrected to DFT's, to 45% of their starting temperature, and then to 300 K in a few ps. VASP, in r²SCAN+rVV10 without spin, then relaxed each glass's atoms and volume at 0 K. Springs kept the hot anions from pairing. So fast a quench leaves more disorder than a real glass has, and the composition may really crystallise or unmix.", "cell": "Number 2 of 6. One cell's values scatter about the glass's.", "atoms_in_the_cell": {"O": 64, "Pb": 10, "Ti": 27}, "structure": {"method": "A learned potential's quench, last relaxed in r²SCAN+rVV10 by our DFT code.", "cubic_cell_side_angstrom": 10.914, "positions_angstrom": {"O": [[10.29, 9.09, 3.73], [1.94, 4.56, 3.38], [7.38, 10.06, 3.16], [6.74, 10.76, 7.44], [6.33, 2.65, 7.59], [10.44, 9.97, 6.32], [7.54, 4.19, 9.49], [4.99, 5.15, 10.01], [6.04, 7.76, 1.11], [6.27, 4.89, 1.55], [8.11, 0.81, 4.94], [3.47, 6.13, 7.8], [8.27, 9.15, 5.54], [7.78, 6.82, 9.89], [8.48, 3.61, 1.08], [3.31, 10.04, 5.91], [3.22, 1.57, 6.92], [5.6, 4.52, 6.0], [0.39, 3.39, 5.66], [5.68, 6.98, 3.43], [8.21, 3.19, 5.95], [8.81, 0.45, 10.84], [8.87, 1.12, 7.83], [6.82, 6.92, 5.73], [3.68, 8.45, 3.56], [0.82, 1.37, 7.37], [0.17, 0.53, 9.62], [0.83, 7.6, 2.05], [3.33, 8.79, 0.9], [5.21, 8.3, 7.28], [7.81, 5.04, 3.94], [1.44, 9.88, 8.11], [8.99, 9.1, 1.03], [6.92, 2.61, 3.39], [0.13, 0.91, 4.72], [3.62, 6.07, 1.61], [1.98, 10.05, 3.01], [6.86, 1.02, 1.62], [0.57, 10.65, 1.14], [2.48, 1.22, 4.23], [4.71, 0.38, 3.03], [2.72, 1.25, 9.95], [8.11, 7.65, 3.36], [0.48, 8.54, 10.57], [4.25, 3.33, 2.37], [2.1, 6.41, 9.94], [3.18, 3.39, 5.3], [2.8, 4.02, 10.87], [4.23, 3.48, 8.3], [5.66, 1.53, 5.5], [6.9, 9.52, 10.1], [8.61, 6.43, 1.35], [9.68, 0.62, 2.75], [10.17, 5.47, 10.11], [5.6, 9.81, 4.94], [5.43, 2.89, 0.21], [0.07, 7.25, 7.9], [9.4, 9.7, 8.94], [10.43, 6.15, 3.83], [1.42, 4.13, 8.36], [8.79, 5.52, 6.86], [6.52, 1.37, 9.65], [1.48, 2.18, 2.17], [4.17, 10.47, 8.51]], "Pb": [[1.26, 5.38, 1.43], [4.76, 0.44, 0.07], [0.98, 2.46, 10.69], [1.19, 5.42, 5.29], [4.45, 6.51, 5.73], [8.43, 7.68, 7.54], [1.34, 8.58, 6.36], [4.36, 7.55, 9.37], [9.33, 3.0, 3.93], [9.92, 3.69, 7.75]], "Ti": [[3.62, 10.22, 4.11], [7.66, 0.08, 9.21], [8.38, 10.83, 1.71], [4.4, 7.63, 2.1], [5.05, 9.98, 6.89], [2.92, 4.77, 8.95], [0.86, 0.64, 2.96], [5.93, 3.35, 9.31], [8.51, 5.19, 10.76], [6.37, 0.76, 3.69], [10.29, 10.12, 10.57], [0.43, 6.92, 9.58], [4.41, 4.52, 0.74], [2.56, 0.45, 8.33], [2.88, 3.0, 3.38], [7.13, 6.13, 2.67], [7.41, 5.01, 5.75], [10.47, 0.05, 7.88], [6.95, 8.49, 4.57], [1.6, 9.06, 1.35], [9.93, 7.49, 2.85], [1.61, 1.98, 5.81], [7.55, 8.11, 0.2], [6.86, 3.01, 1.61], [7.36, 1.51, 6.53], [9.52, 10.41, 4.72], [4.63, 2.87, 6.51]]}}, "density": {"method": "The volume that VASP's r²SCAN+rVV10 gave after the learned potential's quench.", "known_error": "It was 4% from the measured density (root mean square) in 45 oxide glasses and dense films.", "g_per_cm3": 5.61}, "thermal_conductivity": {"method": "Calculated by the harmonic theory of Allen and Feldman, in r²SCAN+rVV10 without spin, by our plane-wave PAW DFT code. That relaxed the cell's atoms again at its volume, to 0.003 eV/Å, and found its force constants by perturbation theory, at 500 eV and Γ. They were interpolated to 4×4×4 wavevectors, with the long-ranged forces of the Born charges. A mode's diffusivity sums its couplings to the others by the heat flux, and we gave that sum's delta function a Gaussian's standard deviation of 1.1 meV, which is four spacings of the lower half of the modes. The modes have Bose–Einstein statistics, and the structure is frozen at every temperature. Anharmonicity, the long free paths of sound waves, any electrons' heat and a film's interfaces are left out.", "known_error": "It usually reads low, and it failed its check on films. For about 55 bulk oxide glasses at room temperature, it gave a median 0.8 of the measured value, and 0.65 to 1.1 for eight in ten. About a quarter of those were measured as diffusivities, which we multiplied by our own heat capacities. For 19 oxide and nitride films the median was 0.8 too, but that range was 0.5 to 1.6, and it predicted the changes between one laboratory's films no better than assuming none. In–Zn and In–Ga–Zn oxides read 0.45 to 0.75, and no oxide of Hf or Zr could be checked. Other temperatures are nearly unchecked, and the cold values can be much lower still, as Si₃N₄'s was at 100 K.", "at_300_k_w_per_m_k": 0.895, "along_x_y_and_z_at_300_k_w_per_m_k": [0.874, 0.913, 0.898], "by_temperature_w_per_m_k": {"100 K": 0.411, "150 K": 0.598, "200 K": 0.733, "250 K": 0.828, "300 K": 0.895, "400 K": 0.979, "500 K": 1.02, "600 K": 1.05}}, "dielectric_response": {"method": "Perturbation theory in r²SCAN+rVV10 by our DFT code, on a shifted 2×2×2 mesh, with the ions' part from the harmonic modes at Γ. One soft mode can dominate that part in a cell.", "known_error": "These weren't themselves checked against measurements. In 356 oxide cells both constants were a median 2% above those of a method in VASP, whose static constant erred by about 25% against measured oxides. That one was 1.6 to 1.8 times too high for five of nine films with much La or Zr, and only 0.4 to 0.6 of the four highest measured constants, those of Nb₂O₅, SrTa₂O₆, LaLuO₃ and a bismuth borate.", "electronic_dielectric_constant": 5.56, "static_dielectric_constant": 33.4, "mean_born_charges_e": {"O": -2.71, "Pb": 3.39, "Ti": 5.16}}, "run_times": ["r²SCAN+rVV10 relaxation, perturbation theory with a field and Allen–Feldman sums in our DFT code (101 atoms): 620 s on 16 vCPUs (AMD EPYC)."]}